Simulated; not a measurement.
{"formula": "Tm8CoIn3", "space_group": "P6_3mc", "property": "magnetic moments under pressure", "method": {"name": "r²SCAN, from cells of slightly less and more volume with the shape and atoms relaxed, at 0 K", "program": "our DFT code", "known_error": "In our tests of r²SCAN on three strongly magnetic metals, the net moment's fall with pressure was within 12% of the measured one in two of them, but three times too small in YFe₂, and in 29 crystals whose d ln m/d ln V was 1 or more, another meta-GGA found no magnetic order in half, and typically differed by a factor of two in the rest; none of those tests used our PAW files with 4f in the core."}, "notes": ["The remaining notes are on the crystal's structure and ground state.", "Tm is calculated as trivalent, with its 4f electrons held in the core, so their moment and levels are left out. Its PAW file is pslibrary's, regenerated with an added f projector that was set by agreement with VASP."], "caution": "The crystal's structure or ground state is in some doubt; see the notes after the results.", "structure": {"cell": {"a": 10.145, "c": 6.904}, "sites": [["Tm", "2a", 0, 0, 0], ["Tm", "2b", "1/3", "2/3", 0.0973], ["Tm", "6c", 0.1786, 0.8214, 0.7801], ["Tm", "6c", 0.4646, 0.5354, 0.4885], ["Co", "2b", "1/3", "2/3", 0.7123], ["In", "6c", 0.163, 0.837, 0.2397]], "relaxed_in": "r²SCAN", "starting_structure": "a calculated one from the Materials Project"}, "values": {"log_moment_slope_with_log_volume": null, "hydrostatic_bulk_modulus_GPa": 59.2}, "ground_state": {"method": "r²SCAN", "program": "our DFT code", "energy_above_hull_meV_per_atom": 0, "magnetic_order_without_4f_moments": "antiferromagnetic", "kind_of_order_is_decided_in_this_method": false}, "notes_on_the_results": {"notes": ["With 2% less and more volume (steps of 0.02 in ln V), and the shape and atoms relaxed, in the same magnetic order, the pressure changes by +1.23 and −1.14 GPa, which is a bulk modulus of 59.2 GPa. Each 1% of volume changes a by 0.26% and c by 0.48%.", "The remaining notes are on the crystal's structure and ground state.", "The magnetic order is undecided, since the lowest states are too close to rank with confidence. DFT often gives a metal weak moments, outside its 4f shells, that the real one lacks, so this one's may not be real."]}, "run_times": {"this_property": ["Our DFT code, r²SCAN relaxation in a fixed cell, 5 runs (48 atoms, 100 k-points, spin-polarised): from 11 min (3 steps) to 20 min (4 steps) on 16 vCPUs (AMD EPYC), summing to 71 min."]}}